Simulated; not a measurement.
{"formula": "CaY5Mg4", "space_group": "P4/mmm", "property": "magnetic moments under pressure", "method": {"name": "r²SCAN, from cells of slightly less and more volume with the shape and atoms relaxed, at 0 K", "program": "dft", "known_error": "In our tests of r²SCAN on three strongly magnetic metals, the net moment's fall with pressure was within 12% of the measured one in two of them, but three times too small in YFe₂, and in 29 crystals whose d ln m/d ln V was 1 or more, another meta-GGA found no magnetic order in half, and typically differed by a factor of two in the rest."}, "caution": "The crystal's structure or ground state is in some doubt; see the notes after the results.", "values": {"log_moment_slope_with_log_volume": -0.23, "hydrostatic_bulk_modulus_GPa": 38.3}, "structure": {"cell": {"a": 3.802, "c": 20.564}, "sites": [["Ca", "1a", 0, 0, 0], ["Y", "1d", 0.5, 0.5, 0.5], ["Y", "2h", 0.5, 0.5, 0.1311], ["Y", "2h", 0.5, 0.5, 0.3135], ["Mg", "2g", 0, 0, 0.2218], ["Mg", "2g", 0, 0, 0.4064]], "relaxed_in": "r²SCAN", "starting_structure": "a calculated one from the Alexandria database"}, "ground_state": {"method": "r²SCAN", "program": "dft", "energy_above_hull_meV_per_atom": 30, "magnetic_order": "ferrimagnetic", "kind_of_order_is_decided_in_this_method": false}, "notes_on_the_results": {"notes": ["With 2% less and more volume (steps of 0.02 in ln V), and the shape and atoms relaxed, in the same magnetic order, the pressure changes by +0.79 and −0.74 GPa, which is a bulk modulus of 38.3 GPa. Each 1% of volume changes a by 0.30% and c by 0.41%.", "The integral of the spin density's size, which is 0.24 μB per atom, changes by +0.35% when squeezed and by −0.58% when stretched, so d ln m/d ln V is −0.23. The net moment changes by −0.003 and +0.006 μB per formula unit.", "The remaining notes are on the crystal's structure and ground state.", "DFT often gives a metal weak moments that the real one lacks, so this one's may not be real."]}, "run_times": {"this_property": ["r²SCAN relaxation in a fixed cell, 8 runs (20 atoms, 160 k-points, spin-polarised): from 78 s (1 step) to 4.6 min (3 steps) on 16 vCPUs, summing to 23 min."]}}